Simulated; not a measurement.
{"formula": "C8H8CdN6S2", "space_group": "P2_1/c", "property": "vacancy", "of": {"defect": "H vacancy", "site": ["H", "4e", 0.2821, 0.0166, 0.8393], "charge": 0}, "method": {"name": "r²SCAN+rVV10 supercell, relaxed in a fixed cell", "program": "dft", "known_error": "In 25 pure metals the vacancy's energy was 0.3 eV from the measured one on average and up to 1.1 eV off, and five vacancies other than O's in compounds with a gap were 0.2 to 1.1 eV too low; no alloy or metallic compound was checked, and of magnetic compounds only two oxides, whose O vacancies were 0.3 and 0.9 eV too high."}, "notes": ["It is in a supercell of 100 atoms that repeats every 9.5 Å.", "In the compound the chemical potential of H is at most its element's, and wherever it is lower, the vacancy costs less by as much.", "Only the neutral defect was calculated, though in a crystal with a gap a charged one may cost less.", "An element's sites are numbered in the order in which the structure lists them.", "The remaining notes are on the crystal's structure and ground state.", "The gap in r²SCAN+rVV10 is typically 20 to 30% too narrow, by our tests."], "values": {"formation_energy_with_its_atom_put_in_its_element_eV": 2.55, "the_same_with_no_atom_moved_eV": 3.02, "element_as": "H₂ molecules", "change_of_net_moment_muB": 1.0}, "structure": {"cell": {"a": 7.689, "b": 5.641, "c": 14.198, "beta": 107.77}, "sites": [["Cd", "2a", 0, 0, 0], ["C", "4e", 0.0833, -0.0015, 0.3972], ["C", "4e", 0.3555, 0.6881, 0.134], ["C", "4e", 0.4365, 0.0322, 0.0945], ["C", "4e", 0.4585, 0.199, 0.3282], ["N", "4e", 0.1196, 0.1746, 0.4429], ["N", "4e", 0.2915, 0.6031, 0.5857], ["N", "4e", 0.4108, 0.082, 0.854], ["H", "4e", 0.2647, 0.5455, 0.1378], ["H", "4e", 0.2821, 0.0166, 0.8393], ["H", "4e", 0.3583, 0.0744, 0.2863], ["H", "4e", 0.4342, 0.2085, 0.0647], ["S", "4e", 0.0294, 0.7448, 0.8323]], "relaxed_in": "r²SCAN+rVV10", "starting_structure": "a measured one from the Crystallography Open Database"}, "ground_state": {"method": "r²SCAN+rVV10", "program": "dft", "energy_above_hull_meV_per_atom": 196, "magnetic_order": "none"}, "notes_on_the_results": {"notes": ["Of the sites that DFT relaxed, the cheapest is H2.", "Relaxing moves the nearest atom, N, by 0.01 Å outwards.", "The crystal's gap in r²SCAN+rVV10 is 4.58 eV, and the vacancy leaves 1.0 empty states in it, about 0.6 eV above the valence band.", "A learned potential (PET-OMat) gave DFT its first guesses. It also pushed the atoms around this vacancy to look for other minima, and the lowest that it reached in that way led DFT to the same energy as another starting structure. Also relaxed: H1 from the undistorted crystal, 0.39 eV higher (its largest move is H's 0.11 Å). Further sites were relaxed only with that potential, which puts H4 and H3 higher, though it can misrank them.", "The remaining notes are on the crystal's structure and ground state.", "Its volume ends 6% smaller than in the measured structure from which it began. The calculation leaves out thermal and zero-point expansion."]}, "run_times": {"this_property": ["The learned potential PET-OMat, relaxations of a supercell with a vacancy (99 atoms, 4 defect positions): 4.2 min on 16 vCPUs (Intel Xeon).", "r²SCAN+rVV10 relaxation in a fixed cell, 9 runs (9 k-points): from 38 s (99 atoms, 8 steps) to 1.9 min (99 atoms, spin-polarised, 6 steps) on 16 vCPUs, summing to 9.2 min.", "r²SCAN+rVV10 single point, 14 runs: from 8 s (50 atoms, 18 k-points) to 51 s (99 atoms, 16 k-points, spin-polarised) on 16 vCPUs, summing to 6.9 min.", "Together these used 5.4 vCPU-hours.", "Its runs, timed or not, include those on the perfect crystal, but not any shared ones behind its element's energy."]}}